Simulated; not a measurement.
{"formula": "Ca2Pt4Al3Ge", "space_group": "P-4m2", "property": "Bader charges", "method": {"name": "r²SCAN, with Bader's analysis of the density", "program": "our DFT code", "known_error": "In our tests on over 100 crystals, our DFT code's and VASP's mean charges of an element differed by 0.01 e in the median, and by about 0.3 e at most, in perchlorates, where our DFT code's match a calculation with all the electrons."}, "notes": ["Sites are numbered by element in the order of the structure's list, and are given only where an element's atoms differ by 0.05 e or more.", "A Bader charge is not an oxidation state: in a salt it's usually smaller, and in an alloy it also counts how the atoms share the space.", "Our own script averages the atoms' charges, and gives any maximum of the density on a bond between two like atoms of a non-metal or metalloid to those atoms.", "Electrons between the atoms, as in an electride, count as an atom's unless the density has a maximum there.", "The values leave out spin–orbit coupling."], "values": {"mean_charges_e": {"Ca": 1.46, "Pt": -2.22, "Al": 1.92, "Ge": 0.23}, "charges_of_unlike_sites_e": {"Pt1": -1.94, "Pt2": -1.94, "Pt3": -2.5, "Al1": 1.87, "Al2": 1.94}, "mean_basin_volumes_Å3": {"Ca": 13.5, "Pt": 30.5, "Al": 7.0, "Ge": 16.8}}, "structure": {"cell": {"a": 4.299, "c": 10.094}, "sites": [["Ca", "2g", 0, 0.5, 0.2496], ["Pt", "1a", 0, 0, 0], ["Pt", "1b", 0.5, 0.5, 0], ["Pt", "2g", 0, 0.5, 0.631], ["Al", "1c", 0.5, 0.5, 0.5], ["Al", "2g", 0, 0.5, 0.8738], ["Ge", "1d", 0, 0, 0.5]], "relaxed_in": "r²SCAN", "starting_structure": "a calculated one from the Alexandria database"}, "ground_state": {"method": "r²SCAN", "program": "our DFT code", "energy_above_hull_meV_per_atom": 43, "magnetic_order": "none"}, "run_times": {"this_property": ["Our DFT code, r²SCAN single point with Bader charges (10 atoms, 486 k-points): 34 s on 4 vCPUs (AMD EPYC)."]}}